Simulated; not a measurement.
{"formula": "CaPbCoF6", "space_group": "P-31c", "property": "relaxed structure and formation energy", "method": {"name": "r²SCAN+U (U = 2.3 eV on Co)", "program": "dft", "known_error": "On oxides and halides with a U in our tests, it missed measured formation enthalpies by 0.03 eV per atom and volumes by 1% on average. Its competing phases and elements may have used any of our builds. Put on one zero, their energies agreed within 0.13 meV per atom in nine of ten, but about one magnetic run in fifty ended in another state."}, "notes": ["A learned potential took the relaxation's first steps, and DFT finished it. No distortion of lower symmetry was looked for, except any that an order of spins or orbitals brings, so the crystal may be unstable against one.", "The values with spin–orbit coupling rest on a further run, with no atom moved and the spins started along c. All the others leave it out. In our tests on four compounds of Pb, formation energies lay 0.12 eV per atom below measured enthalpies on average without the coupling, and 0.03 below with it.", "The hull is built from a list of measured and predicted phases of these elements, in the same method. Most of those were relaxed by a learned potential and then loosely by DFT, which in a few left the potential's cell as it was.", "The energies of the metals with a U, and of O₂, F₂ and Cl₂, each have a shift that is fitted to measured formation enthalpies.", "In our tests on fluorides of Cr and Co, the method favoured the metal's higher valence by about 0.2 eV per metal atom, which bears on the energy above the hull.", "The formation energy is relative to fcc Ca, fcc Pb, Co's fitted energy and F₂'s fitted energy.", "Our list of phases has no other structure of this formula, so none was compared.", "In our tests on five chlorides and bromides, the gap in r²SCAN with a U was up to 1.5 eV too narrow. We have tested no fluoride, whose gap may be several eV too narrow.", "With spin–orbit coupling a gap in r²SCAN+U is usually too narrow, so it needn't be nearer the real one than the gap without.", "r²SCAN+U can choose the wrong magnetic order, or give one to a crystal that really has none."], "caution": "Some of these results are doubtful; see the notes after them.", "structure": {"cell": {"a": 5.694, "c": 10.129}, "sites": [["Ca", "2c", "1/3", "2/3", 0.25], ["Pb", "2b", 0, 0, 0], ["Co", "2d", "2/3", "1/3", 0.25], ["F", "12i", 0.0263, 0.3684, 0.6402]], "relaxed_in": "r²SCAN+U (U = 2.3 eV on Co)", "before_relaxation": {"source": "a calculated one from the Alexandria database", "space_group": "P-31c", "cell": {"a": 5.743, "c": 10.299}, "sites": [["Ca", "2c", "1/3", "2/3", 0.25], ["Pb", "2b", 0, 0, 0], ["Co", "2d", "2/3", "1/3", 0.25], ["F", "12i", 0.0266, 0.3685, 0.6402]]}}, "values": {"formation_energy_eV_per_atom": -2.998, "energy_above_hull_meV_per_atom": 67, "band_gap_eV": 4.03, "gap_is_direct": true, "least_direct_gap_eV": 4.03, "density_g_per_cm3": 4.91, "volume_Å3_per_atom": 15.8, "magnetic_order": "antiferromagnetic", "kind_of_order_is_decided_in_this_method": false, "net_moment_μB_per_formula_unit": 0.0, "formation_energy_with_spin_orbit_eV_per_atom": -2.955, "band_gap_with_spin_orbit_eV": 3.92, "dimensions_of_bonding": 3, "is_polar": false, "nearest_neighbours_Å": {"Co–F": 2.05, "Ca–F": 2.25, "Pb–F": 2.47}, "neighbours": {"Ca": "6 F at 2.25 Å [CaF₆ octahedron, angles 76 to 98°]", "Pb": "6 F at 2.47 Å [PbF₆ octahedron]", "Co": "6 F at 2.05 Å [CoF₆ octahedron, angles 85 to 93°]", "F": "1 Co at 2.05 Å, 1 Ca at 2.25 Å and 1 Pb at 2.47 Å"}, "shortest_distances_of_other_pairs_Å": {"Ca–Co": 3.29}, "lowest_mixture_of_other_formulas": [{"formula": "CaF2", "space_group": "Fm-3m", "share_of_atoms": 0.333, "formation_energy_eV_per_atom": -4.259, "structure_is_from": "the Materials Project"}, {"formula": "CoF2", "space_group": "P4_2/mnm", "share_of_atoms": 0.333, "formation_energy_eV_per_atom": -2.363, "structure_is_from": "the Materials Project"}, {"formula": "PbF2", "space_group": "Fm-3m", "share_of_atoms": 0.333, "formation_energy_eV_per_atom": -2.571, "structure_is_from": "the Materials Project"}], "energy_above_that_mixture_meV_per_atom": 67}, "notes_on_the_results": {"notes": ["The lowest orders that were compared lie within 1 meV per magnetic atom of each other, so in this method the crystal would order only below about 10 K, if at all, unless other pairs of spins couple more strongly.", "Through its 6 F, Ca shares edges with 3 Co, and corners with 6 Pb. Through its 6 F, Pb shares corners with 6 Ca and 6 Co. Through its 6 F, Co shares edges with 3 Ca, and corners with 6 Pb.", "The magnetic order is undecided, since the lowest states are too close to rank with confidence.", "The gap depends on the order: in r²SCAN+U and on the same k-points, another state, with a net moment of 3.0 μB per formula unit, has a gap that is 0.08 eV narrower.", "Occupations of the d shells' natural orbitals, out of 1 for each spin, with U = 2.3 eV on Co: Co, majority 1.00 × 5 and minority 1.00 × 2, 0.09 × 2, 0.03.", "The electrons with a U may settle in several states, and this is the lowest that a search found in this cell.", "The band gap is direct, at a point near k = (0.33, 0.33, 0.21). The conduction bands are as low at M, to within 0.01 eV. Here k is in the reciprocal axes of the conventional cell."]}, "run_times": {"relaxation_and_ground_state": ["The learned potential PET-OMat, first guess at the structure, which DFT may not use (18 atoms): 12 s on 4 vCPUs (AMD EPYC).", "r²SCAN+U single point, 9 runs (18 atoms): from 8 s (48 k-points, light settings) to 29 s (48 k-points, spin-polarised, light settings) on 4 vCPUs (Intel Xeon), summing to 2.8 min.", "r²SCAN+U single point, 6 runs (spin-polarised): from 13 s to 24 s (both of those: 18 atoms, 196 k-points) on 16 vCPUs, summing to 1.9 min.", "r²SCAN+U search for the lowest filling of the orbitals, 2 runs (18 atoms, 12 k-points, spin-polarised, light settings): 17 to 66 s each on 4 vCPUs (Intel Xeon).", "r²SCAN+U relaxation (18 atoms, 48 k-points, spin-polarised, 7 steps): 20 s on 16 vCPUs (Intel Xeon).", "r²SCAN+U single point with band energies, 3 runs (18 atoms, 196 k-points, spin-polarised): from 41 s (bands at 34 k-points) to 59 s (bands at 37 k-points) on 16 vCPUs (Intel Xeon), summing to 2.4 min.", "r²SCAN+U single point with band energies (18 atoms, 32 k-points, bands at 10 k-points, spin-polarised): 27 s on 4 vCPUs (Intel Xeon).", "r²SCAN+U+SOC single point with band energies, 2 runs (18 atoms, 32 k-points): 24 s (bands at 10 k-points) and 24 s (with a search for the band edges over many further k-points) on 16 vCPUs (Intel Xeon).", "Together these used 1.8 vCPU-hours."]}}